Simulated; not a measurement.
{"reaction": "Mo(OtBu)6 → Mo(OH)(OtBu)5 + Me2C=CH2", "what": "Loss of an alkene from OtBu in hexakis(tert-butoxo)molybdenum, in the gas", "ligands": {"OtBu": "tert-butoxo", "OH": "hydroxo"}, "about": "Each species is calculated as one uncharged molecule in vacuum, in its lowest form found, whatever its form in a real solid, liquid or vapour. Molecules are chosen to fill series, and some have never been made.", "series": ["Loss of an alkene from X in MoX6, in the gas"], "method": {"program": "The DFT code, in Gaussian basis sets, with all electrons and scalar relativity (X2C).", "structures": "Shapes, conformers and spins were searched with the learned potential OrbMol-v2. The lowest few of each spin were then relaxed in PBE0-D3(BJ), which also gave the harmonic vibrations. That used x2c-TZVPPall on C and H, and the energies' basis on other atoms.", "energies": "Single points on those structures, each with a search for lower electronic states, in x2c-TZVPPall (quadruple zeta from K on) with added diffuse functions, and with no counterpoise correction. Open shells are unrestricted, and so is a singlet where that lowers it. Each species has the spin that is lowest in ωB97M-V, which is the main method. ωB97M(2) is a double hybrid.", "thermal_terms": "An ideal gas at 1 bar, of rigid rotors with PBE0-D3(BJ)'s unscaled harmonic vibrations. The entropy of modes under about 100 cm⁻¹ is damped by Grimme's formula. Only one conformer counts, so entropies and free energies of floppy molecules are rough. All the methods share these terms, and the spin–orbit shift.", "charges_and_bond_orders": "Intrinsic charges and spin populations come from the DFT code's own form of intrinsic atomic orbitals, and bond orders are Wiberg–Mayer indices in similar orbitals.", "spin_orbit_coupling": "Its shift is that of self-consistent two-component PBE0, in a triple-zeta basis with spin–orbit core potentials on heavy atoms. A light degenerate radical has its first-order lowering instead, and a free F, Cl or Br atom has its hydride's shift plus that lowering (an atom's from the DFT code's built-in PBE atom)."}, "check_against_measurements": "This kind of step is unchecked, as the check had no such case. On 16 measured enthalpies of reductive elimination (of H2, CH4, SiH4 or a halogen, mostly from groups 13 and 14), ωB97M-V is off by a mean of 11 kJ/mol (3.7%), and passes the marks that were set beforehand.", "check_of_the_search": "Of 139 random reactions that were searched again, with 2.5 times the effort and other random starts, 0 of 263 species and 2 of 32 saddles came out over 4 kJ/mol lower. The largest fall in a barrier was 41 kJ/mol (13%). The reaction enthalpies moved by a mean of 0.1 kJ/mol (0.04%). That leaves out 1 whose repeat hadn't ended.", "products_less_reactants": {"enthalpy_at_298_K_kJ_per_mol": {"ωB97M-V": 59.2, "PBE0-D3(BJ)": 61.3, "r²SCAN-D4": 55.5, "ωB97M(2)": 59.9}, "agreement": "The 4 values agree on its sign. They span 6 kJ/mol, or 10% of ωB97M-V's.", "its_parts_kJ_per_mol": {"ωB97M-V electronic energy": 67.5, "spin–orbit shift": 0.0, "PBE0-D3(BJ) zero-point energy": -10.6, "heating to 298 K": 2.2}, "PBE0-D3(BJ)_entropy_at_298_K_J_per_mol_K": 202, "ωB97M-V_Gibbs_energy_at_1_bar_kJ_per_mol": {"298 K": -1, "500 K": -43, "700 K": -83}, "D3(BJ)_dispersion's_part_of_PBE0's_value_kJ_per_mol": 41.0}, "barrier": {"path": "One step, in the reactant's spin, in which a hydrogen moves from the alkyl group's second carbon to the ligand's donor atom, whose bond to that group breaks. No other mechanism was searched, and one may be faster.", "search": "It's the lowest found in 48 tries with the learned potential OrbMol-v2, refined in PBE0-D3(BJ). Only the potential's own saddle, which lies close by, was followed downhill to both sides.", "check_against_measurements": "This kind of step is unchecked, as the check had no such case. A check on 9 measured activation energies (of β-hydride elimination from alkyls of B, Al and Ga, and of the decay of SiH4, Si2H6 and GeH4) missed its marks, as only 5 gave a saddle in PBE0. With ωB97M-V added for such saddles, 9 of the same cases give one, and ωB97M-V is off by a mean of 10 kJ/mol (6.3%), and most on Si2H6, whose saddle lies under its products. Its changes between like molecules are 83% off, and too few are clear for a verdict.", "from_the_separate_reactants_to_the_saddle_without_tunnelling": {"enthalpy_at_298_K_kJ_per_mol": {"ωB97M-V": 183.9, "PBE0-D3(BJ)": 187.5, "r²SCAN-D4": 174.8, "ωB97M(2)": 180.6}, "agreement": "The 4 values agree on its sign. They span 13 kJ/mol, or 7% of ωB97M-V's.", "its_parts_kJ_per_mol": {"ωB97M-V electronic energy": 202.6, "spin–orbit shift": 0.0, "PBE0-D3(BJ) zero-point energy": -19.1, "heating to 298 K": 0.3}, "PBE0-D3(BJ)_entropy_at_298_K_J_per_mol_K": 5, "ωB97M-V_Gibbs_energy_at_1_bar_kJ_per_mol": {"298 K": 182, "500 K": 182, "700 K": 183}, "D3(BJ)_dispersion's_part_of_PBE0's_value_kJ_per_mol": -1.4}, "saddle_in_PBE0-D3(BJ)": {"imaginary_wavenumber_cm⁻¹": 544, "breaking": [{"bond": "C–H", "length_Å": 1.177, "order": 0.63}, {"bond": "O–C", "length_Å": 2.625, "order": 0.04}], "forming": [{"bond": "O–H", "length_Å": 1.65, "order": 0.12}], "moving_hydrogen's_intrinsic_charge_e": 0.31, "centre's_intrinsic_charge_e": 1.87, "atoms_Å": "Mo 0.000 0.000 0.000; C 3.103 -1.041 2.725; C 2.850 -0.389 1.369; C 3.203 1.094 1.443; C 3.710 -1.058 0.300; O 1.505 -0.608 1.048; H 2.487 -0.573 3.494; H 4.152 -0.945 3.015; H 2.850 -2.101 2.685; H 3.096 1.553 0.462; H 2.546 1.621 2.134; H 4.236 1.213 1.780; H 3.483 -0.637 -0.679; H 4.772 -0.918 0.514; H 3.501 -2.128 0.261; C -0.779 -2.668 2.438; C -0.601 -3.003 0.961; C -1.768 -3.856 0.475; C 0.712 -3.755 0.761; O -0.587 -1.818 0.214; H -0.839 -3.583 3.031; H 0.063 -2.072 2.786; H -1.692 -2.091 2.584; H -1.677 -4.044 -0.596; H -1.786 -4.816 0.996; H -2.714 -3.345 0.658; H 0.739 -4.645 1.394; H 0.827 -4.073 -0.276; H 1.546 -3.107 1.020; C 0.308 3.162 -2.201; C 1.681 3.139 -1.867; C 2.207 4.101 -0.889; C 2.541 2.085 -2.367; O 0.682 1.603 0.014; H -0.226 4.089 -2.021; H -0.010 2.584 -3.062; H 0.110 2.482 -1.261; H 2.887 4.769 -1.434; H 1.429 4.691 -0.412; H 2.811 3.585 -0.140; H 2.508 2.033 -3.456; H 3.564 2.144 -2.002; H 2.062 1.119 -2.034; C -0.246 0.897 3.670; C -1.245 1.293 2.589; C -2.665 1.124 3.118; C -1.004 2.743 2.183; O -1.101 0.397 1.508; H -0.332 1.561 4.533; H -0.425 -0.127 3.997; H 0.769 0.958 3.280; H -2.839 0.082 3.390; H -3.398 1.404 2.359; H -2.828 1.746 4.000; H -1.187 3.396 3.039; H 0.020 2.882 1.842; H -1.675 3.040 1.376; C -3.504 -0.665 -0.508; C -2.856 0.462 -1.299; C -3.222 0.333 -2.773; C -3.324 1.815 -0.778; O -1.452 0.403 -1.199; H -3.207 -0.611 0.539; H -4.592 -0.599 -0.577; H -3.186 -1.630 -0.900; H -2.767 1.140 -3.352; H -4.305 0.384 -2.908; H -2.870 -0.619 -3.173; H -3.068 1.918 0.274; H -4.406 1.921 -0.885; H -2.841 2.621 -1.335; C 2.253 -1.648 -3.247; C 0.868 -1.133 -2.870; C 0.330 -0.219 -3.971; C -0.079 -2.314 -2.711; O 1.008 -0.386 -1.679; H 2.221 -2.206 -4.185; H 2.634 -2.304 -2.463; H 2.954 -0.818 -3.367; H 1.047 0.567 -4.215; H 0.138 -0.785 -4.884; H -0.601 0.237 -3.639; H -1.066 -1.980 -2.399; H -0.165 -2.845 -3.662; H 0.293 -3.005 -1.959"}}, "repeat_with_ωB97M-V's_structures": {"reaction": {"enthalpy_at_298_K_kJ_per_mol": {"ωB97M-V": 60.0, "PBE0-D3(BJ)": 58.4, "r²SCAN-D4": 55.2, "ωB97M(2)": 60.7}, "change_from_the_first_kJ_per_mol": {"ωB97M-V electronic energy": 1.9, "zero-point energy": -1.7}}, "barrier": {"enthalpy_at_298_K_kJ_per_mol": {"ωB97M-V": 185.9, "PBE0-D3(BJ)": 182.7, "r²SCAN-D4": 177.9, "ωB97M(2)": 183.8}, "change_from_the_first_kJ_per_mol": {"ωB97M-V electronic energy": 1.9, "zero-point energy": -0.6}}}, "rates": {"method": "Transition-state theory for this one path, with no tunnelling or recrossing. It's capped where the step or its reverse would outrun the collisions of hard spheres 5 Å across. It's the forward rate alone, in the high-pressure limit, so a small molecule at a reactor's pressure can be far slower, and a surface far faster. The rates aren't checked against measurements, and an error of 10 kJ/mol changes one 8-fold at 300 °C. The methods share their entropies, whose error can be tenfold too, and isn't in the spread.", "200 °C": {"log10_of_the_rate_per_s": {"ωB97M-V": -7.1, "PBE0-D3(BJ)": -7.5, "r²SCAN-D4": -6.1, "ωB97M(2)": -6.8}, "spread_across_methods_in_powers_of_ten": 1.4, "in_ωB97M-V": {"set_by": "the saddle", "ΔH_kJ_per_mol": 184, "log10_of_the_prefactor_of_exp(−ΔH/RT)_per_s": 13.2}}, "300 °C": {"log10_of_the_rate_per_s": {"ωB97M-V": -3.5, "PBE0-D3(BJ)": -3.9, "r²SCAN-D4": -2.7, "ωB97M(2)": -3.2}, "spread_across_methods_in_powers_of_ten": 1.2, "in_ωB97M-V": {"set_by": "the saddle", "ΔH_kJ_per_mol": 184, "log10_of_the_prefactor_of_exp(−ΔH/RT)_per_s": 13.2}}, "400 °C": {"log10_of_the_rate_per_s": {"ωB97M-V": -1.0, "PBE0-D3(BJ)": -1.3, "r²SCAN-D4": -0.3, "ωB97M(2)": -0.8}, "spread_across_methods_in_powers_of_ten": 1.0, "in_ωB97M-V": {"set_by": "the saddle", "ΔH_kJ_per_mol": 183, "log10_of_the_prefactor_of_exp(−ΔH/RT)_per_s": 13.2}}}, "species": [{"species": "Mo(OtBu)6", "name": "hexakis(tert-butoxo)molybdenum", "formula": "C24H54MoO6", "spin": "singlet", "starts_relaxed": {"by the learned potential": 56, "by DFT, until clearly higher": 1}, "in_PBE0-D3(BJ)": {"bonds_to_the_centre": [{"ligand": "OtBu", "count": 6, "distances_Å": {"Mo–O": 1.89}, "bond_order": 0.85, "relaxed_force_constant_N_per_m": 269, "ligand's_intrinsic_charge_e": -0.32}], "angles_degrees": {"O–Mo–O": [87, 89, 90, 91, 92, 177, 178]}, "centre's_charge_e": {"intrinsic": 1.9, "Bader": 2.99}, "dipole_moment_D": 0.4, "highest_filled_level_eV": -6.86, "orbital_gap_eV": 4.69, "zero_point_energy_kJ_per_mol": 1985.4, "entropy_at_298_K_J_per_mol_K": 983, "strongest_harmonic_infrared_bands_[cm⁻¹,km/mol]": [[547, 652], [798, 215], [983, 1964], [1207, 1014], [3139, 394]], "atoms_Å": "Mo 0.000 0.000 0.000; C 3.062 -1.187 2.692; C 2.857 -0.329 1.450; C 3.221 1.117 1.758; C 3.699 -0.855 0.295; O 1.496 -0.405 1.082; H 2.422 -0.840 3.505; H 4.100 -1.131 3.024; H 2.823 -2.231 2.489; H 3.003 1.753 0.904; H 2.653 1.488 2.612; H 4.284 1.194 1.995; H 3.526 -0.263 -0.602; H 4.760 -0.813 0.550; H 3.436 -1.890 0.072; C -0.710 -2.582 2.581; C -0.632 -2.925 1.100; C -1.836 -3.761 0.688; C 0.662 -3.672 0.800; O -0.674 -1.727 0.352; H -0.740 -3.494 3.181; H 0.157 -1.993 2.876; H -1.611 -2.001 2.783; H -1.818 -3.947 -0.387; H -1.830 -4.721 1.207; H -2.762 -3.240 0.934; H 0.756 -4.539 1.457; H 0.684 -4.024 -0.231; H 1.514 -3.015 0.958; C 0.133 2.998 -2.265; C 1.204 2.709 -1.223; C 1.479 3.968 -0.411; C 2.486 2.226 -1.892; O 0.732 1.713 -0.337; H -0.766 3.378 -1.780; H 0.489 3.749 -2.972; H -0.128 2.094 -2.811; H 1.874 4.755 -1.058; H 0.562 4.330 0.054; H 2.211 3.771 0.374; H 2.802 2.939 -2.656; H 3.292 2.129 -1.164; H 2.325 1.256 -2.356; C -0.239 0.905 3.767; C -1.122 1.454 2.654; C -2.585 1.345 3.062; C -0.748 2.898 2.355; O -0.928 0.676 1.493; H -0.324 1.532 4.657; H -0.534 -0.110 4.028; H 0.802 0.890 3.449; H -2.853 0.299 3.224; H -3.241 1.753 2.293; H -2.762 1.893 3.990; H -0.922 3.522 3.234; H 0.302 2.965 2.076; H -1.344 3.288 1.529; C -3.616 -0.472 -0.308; C -2.902 0.544 -1.190; C -3.295 0.347 -2.647; C -3.229 1.965 -0.753; O -1.505 0.342 -1.097; H -3.310 -0.356 0.731; H -4.697 -0.336 -0.378; H -3.369 -1.484 -0.626; H -2.755 1.051 -3.282; H -4.366 0.514 -2.780; H -3.062 -0.667 -2.975; H -2.834 2.151 0.243; H -4.310 2.118 -0.738; H -2.790 2.687 -1.442; C 2.159 -1.992 -3.002; C 0.792 -1.364 -2.769; C 0.449 -0.400 -3.898; C -0.279 -2.444 -2.687; O 0.870 -0.637 -1.556; H 2.167 -2.559 -3.935; H 2.408 -2.667 -2.182; H 2.929 -1.221 -3.058; H 1.207 0.378 -3.992; H 0.392 -0.938 -4.846; H -0.515 0.069 -3.707; H -1.241 -2.006 -2.426; H -0.367 -2.947 -3.652; H -0.027 -3.185 -1.933"}}, {"species": "Mo(OH)(OtBu)5", "name": "pentakis(tert-butoxo)(hydroxo)molybdenum", "formula": "C20H46MoO6", "spin": "singlet", "starts_relaxed": {"by the learned potential": 56, "by DFT, until clearly higher": 2}, "in_PBE0-D3(BJ)": {"bonds_to_the_centre": [{"ligand": "OH", "count": 1, "distances_Å": {"Mo–O": 1.959}, "bond_order": 0.75, "relaxed_force_constant_N_per_m": 238, "ligand's_intrinsic_charge_e": -0.43}, {"ligand": "OtBu", "count": 3, "distances_Å": {"Mo–O": 1.877}, "bond_order": 0.88, "relaxed_force_constant_N_per_m": 294, "ligand's_intrinsic_charge_e": -0.29}, {"ligand": "OtBu", "count": 1, "distances_Å": {"Mo–O": 1.857}, "bond_order": 0.93, "relaxed_force_constant_N_per_m": 336, "ligand's_intrinsic_charge_e": -0.25}, {"ligand": "OtBu", "count": 1, "distances_Å": {"Mo–O": 1.895}, "bond_order": 0.85, "relaxed_force_constant_N_per_m": 250, "ligand's_intrinsic_charge_e": -0.32}], "angles_degrees": {"O–Mo–O": [86, 87, 88, 89, 90, 92, 93, 95, 173, 176, 178]}, "centre's_charge_e": {"intrinsic": 1.9, "Bader": 2.98}, "dipole_moment_D": 0.49, "highest_filled_level_eV": -6.97, "orbital_gap_eV": 4.79, "zero_point_energy_kJ_per_mol": 1691.5, "entropy_at_298_K_J_per_mol_K": 895, "strongest_harmonic_infrared_bands_[cm⁻¹,km/mol]": [[556, 439], [985, 714], [994, 644], [1026, 348], [1208, 926]], "atoms_Å": "Mo 0.000 0.000 0.000; O 0.452 -0.586 1.814; H 0.173 -1.476 2.035; C -2.423 2.890 0.527; C -2.428 1.579 1.302; C -1.809 1.745 2.682; C -3.850 1.049 1.423; O -1.674 0.640 0.559; H -2.994 3.652 1.062; H -1.403 3.243 0.391; H -2.871 2.742 -0.456; H -1.789 0.791 3.209; H -2.389 2.460 3.270; H -0.784 2.101 2.600; H -4.292 0.913 0.435; H -3.864 0.092 1.946; H -4.469 1.754 1.981; C 1.173 1.064 -3.516; C -0.130 0.361 -3.160; C -0.063 -1.118 -3.513; C -1.311 1.025 -3.854; O -0.335 0.503 -1.773; H 2.000 0.618 -2.966; H 1.372 0.982 -4.586; H 1.111 2.122 -3.255; H 0.746 -1.600 -2.967; H -0.997 -1.615 -3.251; H 0.109 -1.242 -4.584; H -1.207 0.960 -4.939; H -2.242 0.536 -3.562; H -1.371 2.077 -3.571; C -1.498 -3.927 -0.602; C -1.877 -2.565 -0.038; C -2.165 -2.671 1.454; C -3.082 -2.004 -0.782; O -0.779 -1.701 -0.243; H -2.328 -4.628 -0.499; H -1.247 -3.839 -1.660; H -0.633 -4.334 -0.077; H -2.345 -1.683 1.877; H -3.043 -3.295 1.630; H -1.322 -3.132 1.976; H -3.312 -1.002 -0.428; H -3.954 -2.645 -0.633; H -2.871 -1.952 -1.851; C 2.911 2.440 -0.155; C 1.806 2.494 0.891; C 2.312 2.047 2.255; C 1.229 3.899 0.971; O 0.772 1.621 0.475; H 3.268 1.420 -0.278; H 2.536 2.788 -1.118; H 3.747 3.075 0.146; H 2.693 1.030 2.210; H 1.505 2.068 2.987; H 3.108 2.715 2.591; H 0.816 4.196 0.006; H 0.439 3.953 1.721; H 2.011 4.610 1.246; C 3.632 -1.517 -1.598; C 2.711 -1.632 -0.391; C 2.121 -3.033 -0.313; C 3.477 -1.318 0.888; O 1.665 -0.699 -0.575; H 3.095 -1.760 -2.516; H 4.018 -0.499 -1.684; H 4.479 -2.199 -1.502; H 1.487 -3.135 0.567; H 1.512 -3.242 -1.194; H 2.921 -3.773 -0.254; H 3.984 -0.355 0.810; H 4.235 -2.084 1.065; H 2.796 -1.285 1.736"}}, {"species": "Me2C=CH2", "name": "isobutene", "formula": "C4H8", "smiles": "C=C(C)C", "spin": "singlet"}], "run_times": ["search over shapes, conformers and spins, with the learned potential OrbMol-v2, 3 runs (12 to 85 atoms): 18 to 2,827 s each on 4 vCPUs (AMD EPYC, Intel Xeon).", "PBE0-D3(BJ) relaxations and vibrations, in the DFT code, 2 runs (73 to 85 atoms): 135 to 152 s each on one H200.", "single points in four functionals, with PBE0's charges and bond orders, in the DFT code, 2 runs (73 to 85 atoms): 53 to 80 s each on one H200.", "PBE0-D3(BJ) relaxations and vibrations, in the DFT code (12 atoms): 16 s on 4 vCPUs (AMD EPYC).", "single points in four functionals, with PBE0's charges and bond orders, in the DFT code, 2 runs (12 atoms): 40 to 53 s each on 4 vCPUs (AMD EPYC).", "PBE0 single points without and with spin–orbit coupling, in the DFT code, 3 runs (73 to 85 atoms): 96 to 112 s each on 32 vCPUs (AMD EPYC).", "PBE0 single points without and with spin–orbit coupling, in the DFT code (12 atoms): 4 s on 4 vCPUs (AMD EPYC).", "search for the saddle point, with the learned potential OrbMol-v2 (85 atoms): 13,020 s on 4 vCPUs (AMD EPYC).", "PBE0-D3(BJ) saddle search and vibrations, in the DFT code (85 atoms): 369 s on one H100.", "single points in four functionals, with PBE0's charges and bond orders, in the DFT code, 5 runs (73 to 85 atoms): 63 to 83 s each on one H100.", "ωB97M-V relaxation and vibrations, in the DFT code, with no result as it passed its time limit: 28,804 s on 32 vCPUs (Intel Xeon).", "ωB97M-V relaxation and vibrations, in the DFT code (85 atoms): 3,333 s on 60 vCPUs (Intel Xeon).", "ωB97M-V relaxation and vibrations, in the DFT code (73 atoms): 1,467 s on 32 vCPUs (AMD EPYC).", "ωB97M-V relaxation and vibrations, in the DFT code (12 atoms): 58 s on 8 vCPUs (AMD EPYC).", "ωB97M-V saddle search, relaxations and vibrations, in the DFT code (85 atoms): 338 s on one H100."]}